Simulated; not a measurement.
{"formula": "Ca2BiCrO6", "space_group": "P2_1/m", "property": "lattice thermal conductivity", "of": {"temperature_K": 300}, "method": {"name": "the phonons' Boltzmann equation with three-phonon, four-phonon and isotope scattering but none by spins, and wave-like tunnelling between branches, on forces from r²SCAN+U", "program": "The DFT code, phono3py 4.13 and FourPhonon 1.3, with our own scripts for the force constants", "known_error": "In our test of r²SCAN near 300 K on 44 crystals that are bonded in three dimensions, it lay typically 13% above single crystals' measured values and 50% above polycrystals', and one in ten was off by a factor of 2. None of those was a metal or a magnet, or held hydrogen."}, "notes": ["The crystal is taken as perfectly ordered, and any mixing of its elements on one kind of site, as in a solid solution, would usually lower the conductivity, and greatly if their masses differ widely.", "The conductivity is a mean over directions, for the perfect lattice as it is at 0 K, whether or not that survives to this temperature.", "The force constants were fitted to the forces in 70 randomly displaced supercells, with Born charges found by perturbation theory with PBEsol+U, on the crystal as relaxed in that, with a U of 2.8 eV on Cr.", "The forces are those of the antiferromagnetic state that was calculated, at 0 K. Heat that the spins carry is left out, and so is their scattering of phonons. That scattering would lower the lattice's part, above all where the spins are disordered. In our test at 300 K, MnF₂, MnO and MnTe, and NiO and Fe₂O₃ with a U, came out at 0.7 to 1.4 times their measured conductivities, but Cr₂O₃ at 3.4 times.", "The strongest bonds set the cubic forces' share, which says little of a loosely held atom.", "The carriers' medians are weighted by the heat that each mode carries, and that of the free path needn't be the product of the other two. These medians follow whichever modes still carry the heat, so more scattering can raise them.", "Branches are counted from the lowest at each wavevector.", "The phonons' mesh has 315 wavevectors, and a listed mode's share of the heat is that of all its equivalent wavevectors together. The modes nearest Γ also stand for the longer waves that the mesh misses, so their shares, and those of the lowest frequencies, depend on the mesh.", "Tunnelling between branches is in the conductivity, and is left out of the shares of the heat and of the medians.", "An element's sites are numbered in the order in which the structure lists them.", "The heat capacity and the diffusivity too are the vibrations' alone.", "Wavevectors q are in the reciprocal axes of the conventional cell.", "The vibrations are calculated without spin–orbit coupling, which can shift them with such heavy atoms.", "The remaining notes are on the crystal's structure and ground state.", "In our tests on oxides, the gap in r²SCAN with a U missed measured ones by 0.5 eV on average, and was about as often too wide as too narrow.", "r²SCAN+U can choose the wrong magnetic order, or give one to a crystal that really has none."], "values": {"conductivity_W_per_m_K": 3.6, "conductivity_by_axis_W_per_m_K": {"a": 3.4, "b": 3.8, "c": 3.6}, "isotopically_pure_conductivity_W_per_m_K": 3.6, "conductivity_in_100_nm_grains_W_per_m_K": 2.7, "conductivity_by_axis_within_one_100_nm_grain_W_per_m_K": {"a": 2.4, "b": 3.0, "c": 2.6}, "frequency_below_which_heat_is_carried_in_100_nm_grains_cm-1": {"50%": 72, "90%": 278}, "percent_of_heat_by_the_lowest_three_branches_in_100_nm_grains": 67, "lattice_thermal_diffusivity_mm2_per_s": 1.3, "isochoric_heat_capacity_MJ_per_m3_K": 2.72, "heat_carriers": {"median_free_path_nm": 35, "median_speed_km_per_s": 3.2, "median_lifetime_ps": 8.1, "percent_of_heat_capacity_that_carries_half_the_heat": 0.41}, "frequency_below_which_heat_is_carried_cm-1": {"50%": 61, "90%": 224}, "percent_of_heat_by_frequency_cm-1": {"0 to 50": 35, "50 to 100": 43, "100 to 150": 7, "150 to 200": 3, "200 to 250": 2, "250 to 300": 3, "300 to 350": 2, "over 350": 4}, "percent_of_heat_by_branch": {"1": 25, "2": 23, "3": 29, "4": 2, "5": 3, "6": 1, "7 to 60": 17}, "modes_that_carry_the_most_heat": [{"branch": 3, "at": "q = (0, 0, 1/7)", "equivalent_wavevectors": 2, "frequency_cm-1": 57, "speed_km_per_s": 6.4, "lifetime_ps": 22, "percent_of_heat": 6.2}, {"branch": 3, "at": "q = (1/9, 0, 0)", "equivalent_wavevectors": 2, "frequency_cm-1": 43, "speed_km_per_s": 6.1, "lifetime_ps": 28, "percent_of_heat": 5.3}, {"branch": 3, "at": "q = (0, 1/5, 1/7)", "equivalent_wavevectors": 4, "frequency_cm-1": 77, "speed_km_per_s": 6.0, "lifetime_ps": 9.2, "percent_of_heat": 3.7}, {"branch": 1, "at": "q = (1/9, 0, 0)", "equivalent_wavevectors": 2, "frequency_cm-1": 23, "speed_km_per_s": 3.3, "lifetime_ps": 58, "percent_of_heat": 3.3}, {"branch": 1, "at": "q = (0, 1/5, 0)", "equivalent_wavevectors": 2, "frequency_cm-1": 27, "speed_km_per_s": 3.2, "lifetime_ps": 45, "percent_of_heat": 3.2}, {"branch": 3, "at": "q = (1/9, 1/5, 0)", "equivalent_wavevectors": 4, "frequency_cm-1": 66, "speed_km_per_s": 5.7, "lifetime_ps": 7.9, "percent_of_heat": 2.8}, {"branch": 2, "at": "q = (0, 0, 1/7)", "equivalent_wavevectors": 2, "frequency_cm-1": 32, "speed_km_per_s": 3.7, "lifetime_ps": 24, "percent_of_heat": 2.4}, {"branch": 3, "at": "q = (0, 1/5, 0)", "equivalent_wavevectors": 2, "frequency_cm-1": 53, "speed_km_per_s": 6.1, "lifetime_ps": 8.9, "percent_of_heat": 2.3}], "heat_capacity_weighted_anharmonic_linewidth_percent_of_frequency": 3.1, "cubic_forces_at_classical_thermal_displacements_percent_of_harmonic": 16, "four_phonon_percent_of_heat_carrying_phonons_scattering": 13, "tunnelling_percent_of_conductivity": 15}, "structure": {"cell": {"a": 5.441, "b": 7.956, "c": 5.654, "beta": 89.84}, "sites": [["Ca", "2e", 0.0198, 0.25, 0.4243], ["Ca", "2e", 0.4917, 0.25, 0.9542], ["Cr", "2a", 0, 0, 0], ["Bi", "2d", 0.5, 0, 0.5], ["O", "2e", 0.614, 0.25, 0.542], ["O", "2e", 0.9052, 0.25, 0.0328], ["O", "4f", 0.1912, 0.0554, 0.7034], ["O", "4f", 0.2983, 0.056, 0.1963]], "relaxed_in": "r²SCAN+U (U = 1 eV on Cr)", "starting_structure": "a guess, made by putting other elements into a known structure and scaling its cell"}, "ground_state": {"method": "r²SCAN+U", "program": "dft", "energy_above_hull_meV_per_atom": 117, "magnetic_order": "antiferromagnetic"}, "notes_on_the_results": {"notes": ["The conductivity would be 16% higher without four-phonon scattering, and unchanged in the relaxation-time approximation.", "Our own correction for the longest sound waves, which phono3py's mesh samples poorly, gives 17% of the conductivity.", "The grains' walls are taken to scatter every phonon. The conductivity in grains includes 0.53 W/(m K) of tunnelling, which was calculated again with the walls' scattering added to the modes' widths. The values by axis within one grain include tunnelling.", "Tunnelling isn't calculated again for the mean values without four-phonon scattering and with one isotope of each element, but is held at 0.53 W/(m K).", "By the fitted force constants, the lowest optical mode at Γ is 88 cm⁻¹, with 49% of its kinetic energy on Bi, 31% on O (22% on O3) and 12% on Ca (10% on Ca1); and the lowest mode of the waves that double the cell, at q = (0, 1/2, 0), is 65 cm⁻¹, moving the atoms mostly along a, with 55% of its kinetic energy on Bi, 22% on O and 14% on Ca. A mode can be low because its atoms are heavy, so these shares needn't show which atom is held most loosely.", "A separate calculation of its harmonic spectrum, by frozen waves, found no imaginary mode at its own wavevectors.", "The remaining notes are on the crystal's structure and ground state.", "The crystal lies 117 meV per atom above another structure of this formula, one from OQMD in space group Cmc2_1."]}, "run_times": {"this_property": ["Drawing of randomly displaced supercells: 2 s on 4 vCPUs (AMD EPYC).", "r²SCAN+U single point, 74 runs (spin-polarised): from 10 s (60 atoms, 6 k-points) to 2.7 min (100 atoms, 12 k-points) on 16 vCPUs, summing to 65 min.", "PBEsol+U single point (20 atoms, 36 k-points, spin-polarised): 28 s on 4 vCPUs (Intel Xeon).", "PBEsol+U single point, 2 runs (20 atoms, spin-polarised): 25 s (150 k-points) and 47 s (192 k-points) on 16 vCPUs (Intel Xeon).", "PBEsol+U relaxation (20 atoms, 72 k-points, spin-polarised, 5 steps): 11 s on 16 vCPUs (AMD EPYC).", "PBEsol+U single point with band energies, 2 runs (20 atoms, 150 k-points, spin-polarised): 37 s (bands at 17 k-points) and 75 s (bands at 279 k-points) on 16 vCPUs (Intel Xeon).", "PBEsol+U DFPT permittivity and Born charges with their ground state (20 atoms, 150 k-points, further k-points of its own for the field's response, spin-polarised): 3.4 min on 16 vCPUs (AMD EPYC).", "phono3py and FourPhonon, phonon Boltzmann transport with three-phonon scattering and randomly sampled four-phonon processes, after a fit of force constants to given forces (20 atoms, 315 three-phonon q-points): 7.4 min on 16 vCPUs (AMD EPYC).", "Together these used 21 vCPU-hours."]}}